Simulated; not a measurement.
{"formula": "PaFeSi", "space_group": "Cmcm", "property": "plasma frequency and Fermi velocity", "method": {"name": "r²SCAN", "program": "The DFT code and BoltzTraP2 26.3.1", "known_error": "In our tests on 28 metals, its plasma frequencies missed the measured ones by 13% in the median and were mostly too high, most of all in the magnets Fe and FeSn, at 1.7 and 2.6 times the measured."}, "notes": ["BoltzTraP2 interpolated the bands from 328 irreducible k-points. The sums over the Fermi surface are at 300 K, without spin–orbit coupling. The plasma frequency is Drude's, unscreened. All electrons are taken to have one mean free path λ, which isn't calculated. Correlations that make electrons heavier are left out.", "In reality an actinide's 5f bands are much changed by spin–orbit coupling and by correlation, which are left out, so these figures are only a rough guide wherever those bands reach the Fermi level.", "The remaining notes are on the crystal's structure and ground state.", "Few compounds of Pa have been made, so a missing competing phase is likelier than usual.", "DFT can miss strong correlation in the 5f bands of protactinium, so the real states at the Fermi level may be quite different."], "structure": {"cell": {"a": 4.4, "b": 6.325, "c": 7.414}, "sites": [["Pa", "4a", 0, 0, 0], ["Fe", "4c", 0, 0.2461, 0.25], ["Si", "4c", 0, 0.6195, 0.25]], "relaxed_in": "r²SCAN", "starting_structure": "a calculated one from the Alexandria database"}, "values": {"plasma_frequency_eV": 3.49, "rms_fermi_velocity_1e5_m_per_s": 3.49, "resistivity_times_mean_free_path_1e-16_ohm_m2": 14.8, "lowest_plasma_frequency_eV": 3.09, "highest_plasma_frequency_eV": 3.68, "resistivity_times_mean_free_path_along_best_axis_1e-16_ohm_m2": 11.9, "resistivity_times_mean_free_path_along_worst_axis_1e-16_ohm_m2": 20.7}, "ground_state": {"method": "r²SCAN", "program": "dft", "energy_above_hull_meV_per_atom": 0, "magnetic_order": "none"}, "notes_on_the_results": {"notes": ["The plasma frequency is 3.68 eV along a, 3.67 along c and 3.09 along b, with a root mean square of 3.49. On their own k-mesh, these sums have 0.66 states per eV and atom at the Fermi level.", "The resistivity times λ is 11.9 × 10⁻¹⁶ Ω m² along a, 14.4 along c and 20.7 along b, with a harmonic mean of 14.8."]}, "run_times": {"this_property": ["r²SCAN single point with band energies (6 atoms, 500 k-points, bands at 129 k-points): 15 s on 4 vCPUs (Intel Xeon).", "r²SCAN single point with band energies, 2 runs (6 atoms, 500 k-points): 7 s (bands at 320 k-points) and 9 s (bands at 328 k-points) on 16 vCPUs (Intel Xeon).", "BoltzTraP2, band interpolation and Boltzmann transport, 2 runs (6 atoms, 6 bands): 5 s (129 irreducible k-points) and 6 s (328 irreducible k-points) on 4 vCPUs (AMD EPYC).", "Together these used 6.0 vCPU-minutes."]}}